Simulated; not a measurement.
{"formula": "BaSiO3", "space_group": "C2/c", "property": "phonon spectrum", "method": {"name": "harmonic phonons by finite displacements in r²SCAN", "program": "The DFT code for the forces and phonopy 4.13 for the interpolation, with our own scripts for the force constants and sums", "known_error": "In our tests of r²SCAN on insulators without moments, the highest optical frequency at Γ, without any longitudinal shift, was typically 1.3% from the measured one (91 crystals) and the entropy at 298 K 1.2% (62), with nine in ten within about 6 and 4%, but one soft polar mode was 30% too low."}, "notes": ["The force constants are from frozen waves at 6 distinct wavevectors, on a superlattice that is at least 14 Å across.", "The LO–TO splitting is from Born charges and ε∞ found by perturbation theory with r²SCAN.", "The sums over the modes are given whether or not the crystal survives to each temperature, and leave out anharmonicity and thermal expansion.", "An instability between the calculated wavevectors could be missed, as could a weak one to a uniform strain.", "The Debye temperature is that of a Debye spectrum with the same mean frequency, and can lie far from the usual one, which rests on the sound waves.", "The dispersion's lines are in the reciprocal axes of the conventional cell, and run from Γ up to the wave that doubles the primitive cell. A point with * is interpolated, which is least sure for the lowest branches, and can make a real mode imaginary. At ζ = 0 the longitudinal modes have their shift for that direction. Only the lowest and the highest modes are listed, and … stands for the rest.", "Wavevectors q are in the reciprocal axes of the conventional cell. After ≡ comes the shortest equivalent one.", "The remaining notes are on the crystal's structure and ground state.", "The gap in r²SCAN is typically 20 to 30% too narrow, by our tests."], "values": {"has_imaginary_modes": false, "highest_frequency_cm-1": 1118, "optical_frequencies_at_gamma_cm-1": [45, 45, 48, 48, 66, 68, 88, 88, 93, 93, 95, 96, 96, 96, 97, 97, 105, 105, 105, 106, 106, 106, 106, 107, 108, 108, 109, 110, 110, 110, 111, 111, 133, 134, 134, 135, 138, 140, 141, 142, 143, 143, 143, 143, 148, 154, 154, 155, 156, 164, 165, 165, 167, 169, 172, 174, 177, 178, 180, 182, 182, 182, 183, 196, 198, 199, 205, 238, 238, 261, 262, 276, 277, 278, 279, 284, 284, 284, 284, 287, 287, 312, 312, 312, 313, 317, 317, 324, 324, 325, 325, 336, 336, 337, 337, 340, 340, 346, 346, 349, 350, 426, 426, 426, 428, 428, 428, 428, 428, 455, 456, 459, 459, 459, 459, 469, 470, 470, 470, 481, 482, 520, 537, 537, 537, 544, 545, 545, 545, 558, 558, 558, 558, 682, 683, 686, 687, 687, 689, 691, 693, 882, 882, 882, 882, 899, 901, 903, 904, 904, 906, 907, 909, 951, 951, 951, 952, 953, 954, 954, 954, 960, 961, 961, 961, 1024, 1031, 1031, 1032, 1032, 1032, 1032, 1032, 1032, 1118, 1118, 1118], "frequencies_at_zone_boundary_cm-1": {"q = (0, 0, 1/2)": [24, 24, 25, 25, 45, 45, 60, 60, 63, 63, 93, 93, 96, 96, 96, 96, 97, 97, 105, 105, 105, 105, 106, 106, 106, 106, 108, 108, 109, 109, 110, 110, 110, 110, 129, 129, 134, 134, 135, 135, 139, 139, 142, 142, 143, 143, 143, 143, 152, 152, 158, 158, 164, 164, 165, 165, 171, 171, 174, 174, 178, 178, 185, 185, 191, 191, 193, 193, 217, 217, 252, 252, 266, 266, 268, 268, 284, 284, 284, 284, 285, 285, 285, 285, 312, 312, 313, 313, 318, 318, 319, 319, 332, 332, 333, 333, 338, 338, 339, 339, 347, 347, 349, 349, 426, 426, 427, 427, 428, 428, 428, 428, 458, 458, 458, 458, 459, 459, 461, 461, 478, 478, 478, 478, 537, 537, 537, 537, 544, 544, 545, 545, 558, 558, 558, 558, 683, 683, 686, 686, 689, 689, 692, 692, 882, 882, 882, 882, 900, 900, 903, 903, 905, 905, 908, 908, 951, 951, 952, 952, 954, 954, 954, 954, 960, 960, 961, 961, 1031, 1031, 1031, 1031, 1032, 1032, 1032, 1032, 1118, 1118, 1118, 1118], "q = (1, 0, 0) ≡ (0, 1, 0)": [56, 58, 64, 64, 65, 70, 70, 70, 71, 76, 78, 79, 80, 82, 82, 84, 87, 87, 88, 91, 94, 94, 96, 100, 101, 108, 109, 112, 112, 115, 115, 116, 119, 124, 126, 127, 130, 133, 133, 133, 139, 144, 144, 147, 148, 151, 153, 154, 154, 156, 157, 162, 163, 164, 164, 165, 175, 175, 176, 177, 182, 183, 183, 185, 185, 188, 193, 194, 194, 195, 199, 208, 260, 261, 261, 262, 267, 270, 272, 273, 275, 277, 282, 282, 310, 312, 321, 323, 324, 326, 327, 328, 331, 337, 341, 343, 348, 349, 350, 355, 356, 357, 362, 364, 431, 431, 434, 435, 444, 445, 445, 446, 451, 451, 452, 454, 458, 460, 460, 463, 466, 466, 468, 474, 525, 528, 537, 538, 540, 540, 541, 541, 560, 560, 561, 562, 683, 689, 690, 693, 693, 699, 700, 704, 882, 882, 882, 882, 895, 900, 903, 903, 904, 907, 914, 914, 952, 953, 953, 954, 960, 964, 966, 966, 966, 972, 977, 986, 1026, 1027, 1033, 1034, 1035, 1035, 1048, 1050, 1053, 1054, 1062, 1067], "q = (1/2, 1/2, 1/2)": [56, 62, 62, 64, 64, 65, 65, 72, 73, 77, 79, 79, 80, 83, 83, 85, 85, 87, 90, 92, 93, 95, 96, 98, 101, 106, 108, 110, 113, 114, 115, 116, 119, 123, 127, 129, 132, 132, 132, 133, 140, 140, 146, 149, 150, 152, 152, 153, 155, 160, 160, 162, 163, 166, 166, 167, 170, 171, 173, 176, 182, 184, 185, 186, 188, 189, 190, 191, 192, 197, 204, 204, 259, 260, 261, 262, 269, 270, 274, 274, 276, 277, 278, 282, 311, 316, 317, 322, 323, 325, 330, 333, 333, 335, 338, 339, 350, 351, 352, 354, 357, 357, 360, 364, 431, 433, 434, 435, 444, 445, 445, 446, 451, 452, 452, 453, 459, 460, 461, 462, 465, 466, 471, 473, 526, 532, 534, 538, 538, 540, 540, 541, 560, 561, 561, 562, 685, 687, 688, 695, 695, 698, 699, 704, 882, 882, 882, 882, 896, 899, 900, 902, 908, 910, 912, 914, 953, 954, 955, 956, 961, 962, 963, 969, 969, 972, 972, 980, 1033, 1034, 1034, 1035, 1036, 1036, 1038, 1038, 1058, 1061, 1061, 1064], "q = (1/2, 1/2, 0)": [57, 60, 62, 63, 66, 69, 69, 70, 71, 74, 76, 79, 81, 83, 83, 86, 87, 88, 89, 89, 93, 95, 97, 98, 103, 108, 109, 109, 110, 114, 114, 117, 120, 124, 124, 129, 131, 132, 133, 133, 138, 144, 145, 148, 148, 153, 155, 155, 156, 158, 160, 162, 164, 164, 165, 167, 169, 171, 177, 177, 180, 183, 183, 186, 187, 190, 190, 191, 195, 195, 198, 209, 259, 260, 261, 262, 268, 271, 272, 276, 276, 276, 278, 282, 311, 316, 317, 323, 325, 326, 327, 329, 331, 337, 341, 342, 348, 350, 351, 352, 357, 357, 362, 362, 431, 433, 434, 435, 444, 445, 445, 446, 451, 451, 453, 453, 458, 459, 461, 463, 464, 468, 469, 473, 526, 532, 534, 538, 539, 540, 540, 541, 560, 560, 561, 562, 686, 686, 690, 693, 694, 698, 701, 703, 882, 882, 882, 882, 896, 897, 903, 904, 905, 907, 913, 916, 953, 954, 955, 956, 962, 962, 963, 967, 967, 972, 976, 982, 1026, 1027, 1033, 1034, 1035, 1035, 1049, 1050, 1052, 1053, 1063, 1065], "q = (1, 0, 1/2) ≡ (0, 1, 1/2)": [57, 57, 63, 63, 66, 66, 72, 72, 75, 75, 76, 76, 82, 82, 83, 83, 89, 89, 91, 91, 94, 94, 95, 95, 106, 106, 108, 108, 114, 114, 116, 116, 121, 121, 128, 128, 132, 132, 134, 134, 140, 140, 146, 146, 150, 150, 153, 153, 155, 155, 160, 160, 163, 163, 166, 166, 173, 173, 176, 176, 183, 183, 184, 184, 188, 188, 192, 192, 196, 196, 203, 203, 261, 261, 262, 262, 269, 269, 272, 272, 276, 276, 282, 282, 311, 311, 321, 321, 325, 325, 330, 330, 335, 335, 338, 338, 349, 349, 354, 354, 357, 357, 362, 362, 431, 431, 434, 434, 445, 445, 446, 446, 451, 451, 453, 453, 460, 460, 460, 460, 465, 465, 472, 472, 526, 526, 538, 538, 540, 540, 541, 541, 560, 560, 562, 562, 685, 685, 690, 690, 698, 698, 702, 702, 882, 882, 882, 882, 897, 897, 901, 901, 909, 909, 912, 912, 953, 953, 953, 953, 961, 961, 966, 966, 972, 972, 979, 979, 1034, 1034, 1035, 1035, 1035, 1035, 1038, 1038, 1058, 1058, 1064, 1064]}, "dispersion_cm-1": {"(ζ, 0, 0)": {"ζ = 0": [0, 0, 0, 45, 45, 48, 48, 66, 68, 88, 88, 93, 94, 95, 95, 96, 96, 97, 97, "…", 1032, 1032, 1032, 1118, 1118, 1118], "ζ = 1/2*": [52, 58, 59, 65, 65, 65, 69, 73, 75, 76, 76, 77, 81, 81, 84, "…", 1045, 1048, 1058, 1060, 1073], "ζ = 1": [56, 58, 63, 64, 65, 70, 70, 70, 71, 76, 78, 79, 80, 82, 82, 84, "…", 1050, 1053, 1054, 1062, 1067]}, "(0, ζ, 0)": {"ζ = 0": [0, 0, 0, 45, 45, 48, 48, 66, 68, 88, 88, 93, 93, 95, 95, 96, 96, 97, 97, "…", 1032, 1032, 1032, 1118, 1118, 1118], "ζ = 1/2*": [31, 38, 50, 50, 52, 56, 59, 68, 73, 83, 88, 88, 88, 90, 90, 91, 91, "…", 1035, 1035, 1040, 1087, 1087, 1099], "ζ = 1": [56, 58, 63, 64, 65, 70, 70, 70, 71, 76, 78, 79, 80, 82, 82, 84, "…", 1050, 1053, 1054, 1062, 1067]}, "(0, 0, ζ)": {"ζ = 0": [0, 0, 0, 45, 45, 48, 48, 66, 68, 88, 88, 93, 93, 95, 95, 96, 96, 97, 97, "…", 1032, 1032, 1118, 1118, 1118, 1118], "ζ = 1/4*": [12, 13, 23, 36, 36, 55, 55, 65, 66, 67, 93, 93, 95, 95, 96, 96, "…", 1032, 1118, 1118, 1118, 1118], "ζ = 1/2": [24, 24, 25, 25, 45, 45, 60, 60, 63, 63, 93, 93, 95, 95, 96, 96, 97, 97, 105, 105, 105, 105, 106, 106, 106, 106, 108, 108, 109, 109, "…", 1031, 1031, 1032, 1032, 1032, 1032, 1118, 1118, 1118, 1118]}}, "density_of_states": {"bin_width_cm-1": 100, "percent_of_modes": [13, 25, 8, 11, 11, 7, 4, 1, 3, 10, 6, 0]}, "mean_frequency_cm-1": 418, "mean_frequency_by_element_cm-1": {"Ba": 104, "Si": 584, "O": 467}, "debye_temperature_of_the_mean_frequency_K": 802, "widest_gap_cm-1": 168, "branch_groups": [{"branches": 84, "range_cm-1": [0, 288], "kinetic_energy_percent": {"O": 47, "Ba": 43, "Si": 11}}, {"branches": 20, "range_cm-1": [309, 364], "kinetic_energy_percent": {"O": 90}}, {"branches": 20, "range_cm-1": [426, 482], "kinetic_energy_percent": {"O": 69, "Si": 31}}, {"branches": 8, "range_cm-1": [520, 545], "kinetic_energy_percent": {"O": 80, "Si": 19}}, {"branches": 4, "range_cm-1": [558, 562], "kinetic_energy_percent": {"O": 65, "Si": 34}}, {"branches": 8, "range_cm-1": [682, 713], "kinetic_energy_percent": {"Si": 62, "O": 38}}, {"branches": 4, "range_cm-1": [881, 882], "kinetic_energy_percent": {"O": 83, "Si": 17}}, {"branches": 8, "range_cm-1": [895, 925], "kinetic_energy_percent": {"O": 72, "Si": 28}}, {"branches": 12, "range_cm-1": [951, 999], "kinetic_energy_percent": {"O": 79, "Si": 21}}, {"branches": 12, "range_cm-1": [1024, 1118], "kinetic_energy_percent": {"O": 52, "Si": 48}}], "zero_point_energy_meV_per_atom": 77.7, "vibrational_free_energy_meV_per_atom": {"50 K": 77, "100 K": 75, "200 K": 65, "298 K": 47, "600 K": -42, "1000 K": -212}, "vibrational_entropy_J_per_K_mol_atoms": {"50 K": 1.9, "100 K": 6.3, "200 K": 14.3, "298 K": 20.7, "600 K": 34.8, "1000 K": 46.6}, "isochoric_heat_capacity_J_per_K_mol_atoms": {"50 K": 4.0, "100 K": 8.8, "200 K": 14.4, "298 K": 17.7, "600 K": 22.2, "1000 K": 23.8}, "isochoric_specific_heat_at_298_K_J_per_g_K": 0.414, "mean_on_site_force_constant_N_per_m": {"Ba": 105, "Si": 737, "O": 291}, "rms_displacement_along_one_axis_at_298_K_Å": {"Ba": 0.087, "Si": 0.078, "O": 0.1}, "rms_displacement_along_one_axis_at_0_K_Å": {"Ba": 0.037, "Si": 0.043, "O": 0.06}, "rms_displacement_by_axis_at_298_K_Å": {"Ba": {"a": 0.089, "b": 0.089, "c": 0.085}, "Si": {"a": 0.079, "b": 0.08, "c": 0.074}, "O": {"a": 0.101, "b": 0.101, "c": 0.096}}}, "measured": ["Measured on BaSiO3 (P212121): heat capacity 90 J/(mol K) (298 K, National Bureau of Standards tables value).", "Measured on BaSiO3 (P212121): heat capacity 17.95 J/(K·mol of atoms) (296.17 K).", "Measured on BaSiO3 (P212121): standard entropy 26.2 cal/(mol K) (298 K).", "Measured on BaSiO3 (P212121): standard entropy 22.6 J/(K·mol of atoms) (298 K).", "Measured on BaSiO3 (P212121): standard entropy 113 J/(mol K) (298 K)."], "structure": {"cell": {"a": 7.499, "b": 13.004, "c": 21.064, "beta": 90.51}, "sites": [["Ba", "4a", 0, 0, 0], ["Ba", "4e", 0, 0.0074, 0.25], ["Ba", "4e", 0, 0.3308, 0.25], ["Ba", "4e", 0, 0.6567, 0.25], ["Ba", "8f", 0.0136, 0.3371, 0.5004], ["Si", "8f", 0.0734, 0.1682, 0.6267], ["Si", "8f", 0.2139, 0.2122, 0.1233], ["Si", "8f", 0.2143, 0.4511, 0.125], ["O", "8f", 0.0646, 0.0666, 0.874], ["O", "8f", 0.0646, 0.2697, 0.8749], ["O", "8f", 0.1304, 0.3319, 0.124], ["O", "8f", 0.1618, 0.1607, 0.1896], ["O", "8f", 0.1631, 0.1619, 0.0565], ["O", "8f", 0.1621, 0.4981, 0.6912], ["O", "8f", 0.1639, 0.4967, 0.5586], ["O", "8f", 0.1761, 0.1673, 0.5605], ["O", "8f", 0.175, 0.1689, 0.6936]], "relaxed_in": "r²SCAN", "starting_structure": "a calculated one from the Alexandria database"}, "ground_state": {"method": "r²SCAN", "program": "dft", "energy_above_hull_meV_per_atom": 0, "magnetic_order": "none"}, "notes_on_the_results": {"notes": ["The optical frequencies at Γ are without the shift of the longitudinal modes, which takes none above the highest.", "The zone's boundary is listed only where a wave doubles the cell. The softest mode there has 67% of its kinetic energy on Ba, 21% on O and 12% on Si."]}, "run_times": {"this_property": ["r²SCAN single point, 419 runs: from 19 s (60 atoms, 24 k-points) to 3.5 min (120 atoms, 12 k-points) on 16 vCPUs, summing to 7.3 h.", "r²SCAN DFPT permittivity and Born charges with their ground state (60 atoms, 9 k-points, further k-points of its own for the field's response): 37 s on 16 vCPUs (AMD EPYC).", "phonopy, phonon spectrum and thermal properties from given force constants (60 atoms): 44 s on 4 vCPUs (Intel Xeon).", "phonopy, phonon density of states from given force constants (60 atoms): 12 s on 4 vCPUs (Intel Xeon).", "phonopy, phonon dispersion from given force constants (60 atoms): 3 s on 4 vCPUs (Intel Xeon).", "Together these used 117 vCPU-hours."]}}